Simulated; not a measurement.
{"material": "amorphous Ta₇₁Al₁₇Y₁₂ oxide", "nominal_atomic_percent": {"Al": 5.3, "O": 68.85, "Ta": 22.12, "Y": 3.74}, "how_its_cells_were_made": "The learned potential PET-MAD-S 1.6 cooled 6 melts of about 100 atoms (starting temperature 4100 to 4400 K) at 90 to 97 K/ps, with its pressure corrected to DFT's, to 45% of their starting temperature, and then to 300 K in a few ps. VASP, in r²SCAN+rVV10 without spin, then relaxed each glass's atoms and volume at 0 K. Springs kept the hot anions from pairing. So fast a quench leaves more disorder than a real glass has, and the composition may really crystallise or unmix.", "cell": "Number 1 of 6. One cell's values scatter about the glass's.", "atoms_in_the_cell": {"Al": 5, "O": 71, "Ta": 23, "Y": 4}, "structure": {"method": "A learned potential's quench, last relaxed in r²SCAN+rVV10 by our DFT code.", "cubic_cell_side_angstrom": 11.473, "positions_angstrom": {"Al": [[2.69, 11.07, 7.84], [5.16, 9.67, 7.17], [2.71, 7.96, 3.72], [11.0, 4.59, 6.22], [1.72, 8.75, 6.83]], "O": [[5.27, 2.38, 5.85], [3.06, 1.08, 6.98], [3.77, 2.53, 9.05], [6.45, 5.66, 4.7], [3.77, 6.59, 3.47], [9.11, 9.19, 9.33], [7.11, 4.89, 2.3], [11.2, 8.77, 6.92], [2.53, 11.36, 9.57], [5.17, 5.99, 1.09], [8.87, 6.92, 4.67], [1.16, 10.51, 7.22], [6.74, 1.69, 3.55], [11.12, 9.94, 4.59], [10.25, 0.45, 7.73], [4.52, 0.12, 4.21], [2.63, 3.61, 6.88], [3.75, 9.32, 3.23], [7.37, 7.09, 9.9], [7.85, 0.16, 1.32], [8.21, 4.69, 9.36], [11.25, 11.28, 10.14], [6.27, 8.96, 8.31], [9.66, 4.71, 3.3], [5.91, 4.25, 10.23], [9.45, 2.25, 9.68], [9.39, 5.15, 0.62], [10.39, 6.92, 8.7], [10.79, 8.32, 0.55], [7.62, 10.94, 10.39], [0.24, 10.75, 1.02], [4.86, 3.99, 3.35], [5.31, 11.41, 7.59], [5.54, 9.64, 10.97], [5.48, 1.25, 11.1], [1.63, 10.99, 3.21], [2.93, 2.22, 4.39], [9.73, 10.54, 2.53], [9.06, 9.81, 6.42], [0.37, 3.42, 5.28], [0.37, 6.06, 2.21], [4.69, 6.38, 9.57], [2.65, 6.6, 0.39], [6.53, 2.25, 8.55], [1.63, 8.79, 10.93], [7.76, 2.91, 0.31], [1.15, 2.3, 10.12], [4.04, 1.57, 2.14], [2.0, 8.25, 5.22], [2.8, 11.26, 0.73], [5.3, 10.64, 1.92], [5.59, 9.2, 5.53], [0.68, 2.19, 7.73], [1.51, 8.42, 2.37], [6.24, 7.81, 3.12], [3.42, 9.53, 7.38], [3.43, 3.86, 0.21], [10.47, 8.11, 3.1], [0.28, 4.71, 7.85], [11.41, 6.04, 5.3], [9.34, 0.37, 4.81], [8.14, 8.66, 0.19], [9.24, 2.23, 2.48], [7.29, 10.45, 3.66], [0.21, 6.2, 10.79], [8.14, 7.25, 7.11], [0.53, 0.74, 5.48], [9.22, 4.56, 6.24], [1.67, 7.51, 8.11], [6.46, 5.27, 7.28], [2.27, 5.05, 9.49]], "Ta": [[1.49, 10.57, 10.99], [6.39, 5.69, 9.09], [1.69, 2.22, 5.75], [4.9, 2.19, 3.89], [7.61, 3.05, 9.94], [6.26, 11.25, 0.36], [7.05, 9.09, 10.02], [0.9, 7.23, 0.83], [7.85, 5.77, 5.93], [5.44, 5.83, 3.05], [8.59, 3.99, 1.78], [4.95, 1.73, 7.55], [0.13, 9.83, 2.75], [11.03, 1.42, 9.14], [2.07, 3.36, 8.64], [8.42, 0.72, 3.24], [0.72, 6.21, 8.93], [10.56, 6.27, 3.69], [9.51, 8.42, 7.69], [3.43, 11.25, 2.69], [10.92, 10.88, 6.25], [5.67, 9.47, 3.7], [4.02, 5.51, 11.21]], "Y": [[9.4, 6.92, 10.88], [8.93, 9.16, 4.3], [3.42, 1.81, 11.27], [9.51, 10.35, 0.24]]}}, "density": {"method": "The volume that VASP's r²SCAN+rVV10 gave after the learned potential's quench.", "known_error": "It was 4% from the measured density (root mean square) in 45 oxide glasses and dense films.", "g_per_cm3": 6.36}, "thermal_conductivity": {"method": "Calculated by the harmonic theory of Allen and Feldman, in r²SCAN+rVV10 without spin, by our plane-wave PAW DFT code. That relaxed the cell's atoms again at its volume, to 0.003 eV/Å, and found its force constants by perturbation theory, at 500 eV and Γ. They were interpolated to 4×4×4 wavevectors, with the long-ranged forces of the Born charges. A mode's diffusivity sums its couplings to the others by the heat flux, and we gave that sum's delta function a Gaussian's standard deviation of 1.1 meV, which is four spacings of the lower half of the modes. The modes have Bose–Einstein statistics, and the structure is frozen at every temperature. Anharmonicity, the long free paths of sound waves, any electrons' heat and a film's interfaces are left out.", "known_error": "It usually reads low, and it failed its check on films. For about 55 bulk oxide glasses at room temperature, it gave a median 0.8 of the measured value, and 0.65 to 1.1 for eight in ten. About a quarter of those were measured as diffusivities, which we multiplied by our own heat capacities. For 19 oxide and nitride films the median was 0.8 too, but that range was 0.5 to 1.6, and it predicted the changes between one laboratory's films no better than assuming none. In–Zn and In–Ga–Zn oxides read 0.45 to 0.75, and no oxide of Hf or Zr could be checked. Other temperatures are nearly unchecked, and the cold values can be much lower still, as Si₃N₄'s was at 100 K.", "at_300_k_w_per_m_k": 0.657, "along_x_y_and_z_at_300_k_w_per_m_k": [0.678, 0.617, 0.675], "by_temperature_w_per_m_k": {"100 K": 0.35, "150 K": 0.468, "200 K": 0.552, "250 K": 0.612, "300 K": 0.657, "400 K": 0.715, "500 K": 0.75, "600 K": 0.771}}, "dielectric_response": {"method": "Perturbation theory in r²SCAN+rVV10 by our DFT code, on a shifted 2×2×2 mesh, with the ions' part from the harmonic modes at Γ. One soft mode can dominate that part in a cell.", "known_error": "These weren't themselves checked against measurements. In 356 oxide cells both constants were a median 2% above those of a method in VASP, whose static constant erred by about 25% against measured oxides. That one was 1.6 to 1.8 times too high for five of nine films with much La or Zr, and only 0.4 to 0.6 of the four highest measured constants, those of Nb₂O₅, SrTa₂O₆, LaLuO₃ and a bismuth borate.", "electronic_dielectric_constant": 3.75, "static_dielectric_constant": 15.9, "mean_born_charges_e": {"Al": 3.15, "O": -2.32, "Ta": 5.82, "Y": 3.79}}, "run_times": ["r²SCAN+rVV10 relaxation, perturbation theory with a field and Allen–Feldman sums in our DFT code (103 atoms): 660 s on 16 vCPUs (AMD EPYC)."]}